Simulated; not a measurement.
{"formula": "K4(H3PO4)(HSO4)2(SO4)", "space_group": "P1", "property": "band gap", "method": {"name": "HSE06, without phonons or spin–orbit coupling, but for the values that name the coupling", "program": "dft"}, "notes": ["HSE06's band edges were sought on its k-mesh, at points where the ground state's bands lie at or near their edges, and where its own levels pointed to a narrower gap. So a place that symmetry doesn't fix is usually taken from those bands, and is only rough.", "Coordinates of k are in the reciprocal axes of the conventional cell."], "structure": {"cell": {"a": 7.181, "b": 7.519, "c": 7.595, "alpha": 70.97, "beta": 88.08, "gamma": 86.21}, "sites": [["K", "1a", 0, 0, 0], ["K", "1a", 0.0646, 0.4779, 0.4498], ["K", "1a", 0.3642, 0.5411, 0.8853], ["K", "1a", 0.6977, 0.9163, 0.5622], ["H", "1a", 0.2779, 0.156, 0.2572], ["H", "1a", 0.4003, 0.716, 0.1423], ["H", "1a", 0.5431, 0.2034, 0.7495], ["H", "1a", 0.6539, 0.7961, 0.2648], ["H", "1a", 0.7729, 0.3199, 0.198], ["P", "1a", 0.4907, 0.0093, 0.0323], ["S", "1a", 0.1596, 0.9533, 0.5003], ["S", "1a", 0.5641, 0.4569, 0.4256], ["S", "1a", 0.897, 0.5168, 0.9532], ["O", "1a", 0.0128, 0.587, 0.0682], ["O", "1a", 0.0021, 0.4734, 0.8035], ["O", "1a", 0.0523, -0.0111, 0.6528], ["O", "1a", 0.0474, 0.8799, 0.3847], ["O", "1a", 0.2131, 0.1572, 0.3771], ["O", "1a", 0.3332, 0.8402, 0.5579], ["O", "1a", 0.3659, 0.1635, 0.063], ["O", "1a", 0.376, 0.839, 0.0347], ["O", "1a", 0.422, 0.5221, 0.2771], ["O", "1a", 0.4675, 0.3894, 0.6086], ["O", "1a", 0.594, 0.0786, 0.8397], ["O", "1a", 0.6501, 0.9333, 0.1764], ["O", "1a", 0.6803, 0.6161, 0.4177], ["O", "1a", 0.6872, 0.3016, 0.3997], ["O", "1a", 0.7271, 0.6358, 0.893], ["O", "1a", 0.8342, 0.3157, 0.0782]], "relaxed_in": "r²SCAN", "starting_structure": "a calculated one from the Materials Project"}, "values": {"band_gap_eV": 7.33, "gap_type": "indirect, but nearly direct", "valence_top_at": "near k = (−0.17, 0.28, 0.4)", "conduction_bottom_at": "Γ", "least_direct_gap_eV": 7.35, "least_direct_gap_at": "Γ", "band_gap_with_spin_orbit_eV": 7.33}, "ground_state": {"method": "r²SCAN", "program": "dft", "energy_above_hull_meV_per_atom": 0, "band_gap_eV": 6.17, "magnetic_order": "none"}, "notes_on_the_results": {"notes": ["Spin–orbit coupling doesn't change the gap in r²SCAN on this structure, and so is taken not to change HSE06's."], "on_the_method": {"known_error": "In our tests on 19 crystals other than halides to which it gave over 6 eV, HSE06 missed the measured gap, mostly an edge of absorption, by 0.65 eV on average, and was usually too narrow."}}, "run_times": {"this_property": ["HSE06 single point with band energies (29 atoms, 3×3×3 k-mesh, bands at 8 k-points): 72 s on 16 vCPUs (Intel Xeon).", "r²SCAN+SOC single point with band energies (29 atoms, 24 k-points, with a search for the band edges over many further k-points): 3.0 min on 16 vCPUs (Intel Xeon).", "Together these used 67 vCPU-minutes.", "Of these, the runs added for a study of the band edges with spin–orbit coupling (methods run: r²SCAN+SOC) used 47 vCPU-minutes.", "A calculation may also rest on runs that weren't added for it."]}}